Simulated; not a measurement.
{"what": "The least recoil energy that knocks SO off a surface, as in sputtering and in the ion step of plasma atomic layer etching", "surface": "a monolayer of MoS₂, then modified (added O: 1 in the cell, or 0.7 per nm²)", "kick": "It's given to the group SO, led by its S, along the outward normal. All its atoms get the same velocity, whereas a real collision usually hits one. Of a recoil of the S alone, only 67% would be the motion of the group as a whole, so its threshold could be quite different.", "series": "Other records change the material, its ending, the modifier, its coverage, the kicked atoms or the angle.", "method": "Born–Oppenheimer molecular dynamics in plane-wave PAW DFT, with r²SCAN in VASP, a cutoff of 400 eV and no dipole correction. It has Γ alone, Gaussian smearing of 0.08 eV, whose free energy it follows, and the PAW files Mo, O and S.", "search": "The kicked atoms are given one common velocity, and the rest start still, at 0 K. Velocity Verlet moves them on VASP's forces, with no thermostat and a time step that keeps each move under about 0.1 Å. As bonds stretch, the electrons are solved again from spin-polarised starts, and a lower state is taken. A trial near the threshold then goes back to about where that state became the lower. The energy that it still gains is added to the outward motion of the kicked atoms and their ligands. A trial ends once the leading atom has turned back, or has come clear, with whatever it carries, by 2.5 Å more than the covalent radii's sum and at least 4 Å, or by 0.8 Å less once it's over the whole slab and pulled by under 0.2 eV/Å. One that does neither in 1.6 ps or 700 steps, or that nears the slab's next image, counts as not leaving. One that is clear counts as leaving if it has energy to spare. That is its kinetic energy along the normal, less the binding that remains and the numerical drift of the total energy, of which a hot molecule, or one with atoms that weren't kicked, is charged only its rise's share. The binding comes from the slab and the fragment calculated apart, each neutral and as it stands. Kicks are tried until one that takes it off and one that doesn't lie within 6%. That assumes that a stronger kick never does less, which can fail where the atom runs into others or can take them with it. Where that seemed likely, a weaker kick was tried too.", "limits": "This is one site and one direction, and counts only the first flight. What leaves is taken to be neutral, and the electrons stay in their lowest state that was found. Their total spin is free to change, which a real flight may be too quick for, and would then cost more. There are no vibrations, which would spread the threshold, and no spin–orbit coupling, which would lower it for a heavy open-shell atom. It isn't the ion energy at which sputtering begins, since an ion passes on only part of its energy, and that has to be turned outwards.", "check_against_measurements": "Three thresholds in r²SCAN were checked against electron-beam damage. A threshold's largest part is the energy to free an atom, which was checked by 24 elements' cohesive energies, without zero-point or spin–orbit terms. In r²SCAN those are a mean of 0.36 eV (6%) off, and the differences between elements 0.51 eV (25%), of which 94% have the right sign. The three thresholds meet the marks that were set beforehand, and those differences miss theirs, of 20%. Neither check has a surface of this sort, so it's unchecked.", "slab": "Mo₁₆OS₃₂, over 140 Å². The sheet has the bulk crystal's lattice, and hangs free. The modified layer is the lowest, in r²SCAN+rVV10 in our DFT code, of those that learned potentials proposed after 6,376 trial structures. A plasma leaves a layer that is less ordered, and often thicker. Its lattice is r²SCAN+rVV10's, from our DFT code. Its free atoms were relaxed in r²SCAN in VASP, to a largest force of 0.04 eV/Å.", "threshold_in_r²SCAN": {"eV": 4.32, "between_eV": [4.252, 4.398], "found": "as the middle of those two kicks, to within 1.7%", "the_S_leaves_just_above_it_as": "SO", "ratio_to_the_frozen_removal_energy": 1.19}, "the_kicked_atoms": {"about": "In r²SCAN, before the kick. Bonds are judged by distance, up to 1.25 times the covalent radii's sum, but none is counted between a compound's cations, and only one for an H on a non-metal. Bader's charges scatter by about 0.1 e between like atoms.", "kicked_mass_Da": 48.1, "depth_of_the_S_under_the_highest_atom_Å": 1.47, "bonds_to_the_rest_Å": {"S–Mo": [2.38, 2.38, 2.38]}, "bonds_within_the_group_Å": {"S–O": [1.47]}, "Bader_charges_e": {"the_kicked_S": 0.61, "the_whole_group": -0.58, "mean_of_the_atoms_that_hold_it": {"Mo": 1.11}}, "the_slab's_gap_on_these_k_points_eV": 2.13}, "frozen_removal_energy": {"about": "The energy to take the kicked atoms far away with every atom frozen, theirs and the slab's, as single points on the r²SCAN structure. The slab and the free atoms are each neutral, and each the lowest that a few starting spins led to. The other methods start from r²SCAN's electronic states, and only rVV10 has long-range dispersion. Nothing relaxes, so it's more than a desorption energy.", "eV": {"r²SCAN": 3.63, "r²SCAN+rVV10": 3.91, "PBEsol": 4.15, "RPBE": 2.88, "HSE06": 3.66}, "the_methods": "agree that it costs energy", "spread_eV": 1.27, "spread_%_of_r²SCAN's": 34.8, "moments_in_r²SCAN_μB": {"free SO": 2, "the slab that is left": 0.0}}, "trials_in_r²SCAN": [{"kick_eV": 4.111, "outcome": "the S turned back", "after_fs": 71, "steps_calculated": 26, "highest_rise_of_the_group's_centre_Å": 1.11, "gained_by_changes_of_spin_state_eV": 0.04, "drift_of_the_total_energy_%_of_the_kick": 0.7}, {"kick_eV": 4.252, "outcome": "the S turned back", "after_fs": 94, "steps_calculated": 45, "highest_rise_of_the_group's_centre_Å": 1.21, "gained_by_changes_of_spin_state_eV": 0.27, "drift_of_the_total_energy_%_of_the_kick": 0.8}, {"kick_eV": 4.398, "outcome": "SO leaves", "after_fs": 187, "steps_calculated": 87, "highest_rise_of_the_group's_centre_Å": 2.36, "kinetic_energy_along_the_normal_eV": 0.23, "binding_that_remains_eV": 0.1, "spare_eV": 0.11, "gained_by_changes_of_spin_state_eV": 0.06, "drift_of_the_total_energy_%_of_the_kick": 0.4}, {"kick_eV": 4.549, "outcome": "SO leaves", "after_fs": 154, "steps_calculated": 58, "highest_rise_of_the_group's_centre_Å": 2.68, "kinetic_energy_along_the_normal_eV": 0.58, "binding_that_remains_eV": 0.09, "spare_eV": 0.5, "gained_by_changes_of_spin_state_eV": 0.09, "drift_of_the_total_energy_%_of_the_kick": -0.1}, {"kick_eV": 4.706, "outcome": "SO leaves", "after_fs": 132, "steps_calculated": 53, "highest_rise_of_the_group's_centre_Å": 2.66, "kinetic_energy_along_the_normal_eV": 0.76, "binding_that_remains_eV": 0.1, "spare_eV": 0.73, "gained_by_changes_of_spin_state_eV": 0.04, "drift_of_the_total_energy_%_of_the_kick": -1.4}, {"kick_eV": 5.386, "outcome": "SO leaves", "after_fs": 94, "steps_calculated": 43, "highest_rise_of_the_group's_centre_Å": 2.62, "kinetic_energy_along_the_normal_eV": 1.53, "binding_that_remains_eV": 0.1, "spare_eV": 1.53, "gained_by_changes_of_spin_state_eV": 0.02, "drift_of_the_total_energy_%_of_the_kick": -1.8}], "the_slowest_flight_that_left": {"about": "In r²SCAN, after the kick of 4.398 eV. The rise, the kinetic energy and the pull are along the normal, for the centre of mass of the kicked atoms with any ligands that hung on them, less any that have broken away. Their moment is that within the PAW spheres, which hold only part of it.", "columns": ["fs", "rise_Å", "kinetic_energy_eV", "the_cell's_potential_energy_eV", "pull_back_eV_per_Å", "moment_μB"], "rows": [[14.0, 0.54, 2.76, 1.6, 4.56, 0.0], [34.02, 1.03, 0.6, 3.55, 4.09, 0.0], [91.02, 1.52, 0.15, 3.95, -0.1, 1.11], [151.01, 2.02, 0.21, 3.67, -0.1, 1.28]], "hardest_pull_eV_per_Å": 4.67, "at_a_rise_of_Å": 0.62, "as_SO_comes_clear": {"angle_from_the_normal_deg": 13, "kinetic_energy_of_its_sideways_motion_eV": 0.01, "kinetic_energy_of_its_rotation_and_vibration_eV": 0.22, "kinetic_energy_of_the_slab_eV": 0.48, "largest_move_of_an_atom_of_the_slab_Å": 0.17}}, "tests_of_the_method": {"The frozen removal energy in r²SCAN on a shifted 2×2 mesh": {"eV": 3.57, "difference_eV": -0.06, "difference_%": -1.7}}, "structure": {"about": "In Å, with atoms counted from 0.", "cell": [[12.693, 0.0, 0.0], [-6.346, 10.992, 0.0], [0.0, 0.0, 18.5]], "symbols": ["S", "S", "S", "S", "S", "S", "S", "S", "S", "S", "S", "S", "S", "S", "S", "S", "Mo", "Mo", "Mo", "Mo", "Mo", "Mo", "Mo", "Mo", "Mo", "Mo", "Mo", "Mo", "Mo", "Mo", "Mo", "Mo", "S", "S", "S", "S", "S", "S", "S", "S", "S", "S", "S", "S", "S", "S", "S", "S", "O"], "positions": [[1.571, 0.908, 1.997], [-0.016, 3.657, 1.998], [-1.584, 6.413, 2.01], [-3.172, 9.163, 2.009], [4.776, 0.909, 1.998], [3.173, 3.666, 2.024], [1.587, 6.432, 1.999], [0.0, 9.161, 2.01], [7.936, 0.916, 2.01], [6.362, 3.657, 1.999], [4.76, 6.431, 1.999], [3.173, 9.164, 2.01], [11.103, 0.916, 2.009], [9.519, 3.668, 2.01], [7.931, 6.413, 2.011], [6.346, 9.16, 2.009], [-0.001, 1.833, 3.565], [-1.586, 4.578, 3.565], [-3.173, 7.33, 3.565], [-4.763, 10.079, 3.564], [3.173, 1.801, 3.551], [1.559, 4.598, 3.552], [0.004, 7.331, 3.566], [-1.583, 10.08, 3.565], [6.347, 1.833, 3.566], [4.788, 4.598, 3.553], [3.173, 7.33, 3.566], [1.586, 10.078, 3.568], [9.52, 1.834, 3.567], [7.933, 4.578, 3.566], [6.343, 7.331, 3.566], [4.76, 10.077, 3.567], [1.588, 0.918, 5.123], [0.001, 3.666, 5.124], [-1.587, 6.414, 5.122], [-3.173, 9.163, 5.121], [4.758, 0.918, 5.124], [3.173, 3.665, 5.034], [1.586, 6.412, 5.125], [0.0, 9.162, 5.124], [7.934, 0.918, 5.125], [6.345, 3.666, 5.125], [4.76, 6.412, 5.125], [3.174, 9.162, 5.124], [11.106, 0.918, 5.124], [9.52, 3.666, 5.124], [7.933, 6.415, 5.122], [6.347, 9.162, 5.124], [3.172, 3.663, 6.504]], "held_atoms": [], "kicked_atoms": [37, 48], "direction_of_the_kick": [0, 0, 1], "moves_of_over_0.2_Å_by_the_end_of_the_trial_at_4.398_eV": {"S 37": [-0.29, -0.19, 2.79], "O 48": [0.94, 0.63, 1.5]}}, "run_times": ["r²SCAN relaxation in VASP (49 atoms): 361 s on 16 vCPUs (AMD EPYC).", "single point in VASP (r²SCAN), 8 runs (47 to 49 atoms): 131 to 747 s each on 16 vCPUs (AMD EPYC).", "single points of a free atom or molecule in VASP, in several spin states (r²SCAN), 5 runs (2 atoms): 33 to 64 s each on 16 vCPUs (AMD EPYC, Intel Xeon).", "a leg of a r²SCAN trajectory in VASP, 10 runs (49 atoms): 2,087 to 5,214 s each on 16 vCPUs (AMD EPYC, Intel Xeon).", "single points in VASP (r²SCAN, r²SCAN+rVV10, PBEsol, RPBE), 2 runs (47 to 49 atoms): 184 s each on 16 vCPUs (AMD EPYC).", "single points of a free atom or molecule in VASP, in several spin states (r²SCAN, r²SCAN+rVV10, PBEsol, RPBE) (2 atoms): 97 s on 16 vCPUs (AMD EPYC).", "r²SCAN single point in VASP, with Bader's charges by critic2 (49 atoms): 98 s on 16 vCPUs (AMD EPYC).", "single points in VASP (r²SCAN, HSE06), 2 runs (47 to 49 atoms): 373 to 395 s each on 16 vCPUs (AMD EPYC).", "single points of a free atom or molecule in VASP, in several spin states (r²SCAN, HSE06) (2 atoms): 83 s on 16 vCPUs (Intel Xeon)."]}